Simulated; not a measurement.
{"formula": "KCo(SO4)2", "space_group": "P-1", "property": "magnetic ground state among collinear orders", "method": {"name": "r²SCAN+U (U = 2.3 eV on Co)", "program": "dft", "known_error": "On oxides and halides with a U in our tests, it told rightly whether a magnet has a net moment or is an antiferromagnet in 158 of 184, missed measured ordered moments by 0.3 μB on average, and gave an order to 10 of 11 that really have none. Its competing phases and elements may have used any of our builds. Put on one zero, their energies agreed within 0.13 meV per atom in nine of ten, but about one magnetic run in fifty ended in another state."}, "notes": ["The moments are spins alone, and a site's is that within a sphere whose radius is about 0.4 of its atom's shortest bond.", "A label such as O4 counts that element's sites, in the structure's order.", "In our tests on oxides, the gap in r²SCAN with a U missed measured ones by 0.5 eV on average, and was about as often too wide as too narrow.", "With a U, an order of the d orbitals can distort a crystal far more than it really does."], "caution": "Some of these results are doubtful; see the notes after them.", "values": {"magnetic_order": "antiferromagnetic", "kind_of_order_is_decided_in_this_method": false, "net_moment_μB_per_formula_unit": 0.0, "site_moments_μB": {"Co": [3.05, -3.05], "O4": [0.04, -0.04], "O2": [0.1, -0.1], "O1": [0.07, -0.07]}, "list_of_orders": [{"order": "the ground state's order (spins opposed in all of the Co–Co pairs at 4.77 Å, none at 4.81 Å and all at 8.03 Å)", "energy_meV_per_magnetic_atom": -7.2}, {"order": "spins opposed in all of the Co–Co pairs at 4.77 Å, none at 4.81 Å and none at 8.03 Å", "energy_meV_per_magnetic_atom": -7.2}, {"order": "spins opposed in half of the Co–Co pairs at 4.77 Å, all at 4.81 Å and none at 8.03 Å", "energy_meV_per_magnetic_atom": -5.7}, {"order": "spins opposed in half of the Co–Co pairs at 4.77 Å, all at 4.81 Å and all at 8.03 Å", "energy_meV_per_magnetic_atom": -5.7}, {"order": "parallel spins", "energy_meV_per_magnetic_atom": 0}]}, "structure": {"cell": {"a": 4.757, "b": 4.781, "c": 8.019, "alpha": 89.24, "beta": 88.94, "gamma": 60.63}, "sites": [["K", "1a", 0, 0, 0], ["Co", "1b", 0, 0, 0.5], ["S", "2i", 0.3308, 0.3392, 0.2885], ["O", "2i", 0.0559, 0.6457, 0.3484], ["O", "2i", 0.29, 0.0658, 0.3551], ["O", "2i", 0.3328, 0.3312, 0.1076], ["O", "2i", 0.3616, 0.6977, 0.6503]], "relaxed_in": "r²SCAN+U (U = 2.3 eV on Co)", "starting_structure": "a calculated one from the Alexandria database"}, "ground_state": {"method": "r²SCAN+U", "program": "dft", "energy_above_hull_meV_per_atom": 8}, "notes_on_the_results": {"notes": ["By their coarse meshes of k-points, the list's energies can be several meV off.", "The crystal's relaxation began in space group P-3 with 12 atoms in the primitive cell, and didn't keep that symmetry.", "Spins are opposed in all of the Co–Co pairs at 4.76 Å and in all at 4.78 Å. The spins form alternating (111) layers, 3.7 Å apart.", "This is the lowest state found from nine collinear starts. The list's distances and energies, per Co, are from rougher runs with fewer k-points, on the structure relaxed from parallel spins. With the two compared states relaxed and with the full k-points, this state lies 8.1 meV per Co below parallel spins. The list leaves out further states, from 0.0 up.", "The electrons with a U may settle in several states, and this is the lowest that a search found in this cell. The orbitals with a U have less symmetry than the starting structure, and the atoms were free to follow. A run that starts from free atoms' orbitals, with high parallel spins, ends instead in a metal. That lies 28 meV per atom above the lowest state that a search of the orbitals finds, with both on a starting guess that a learned potential had relaxed and DFT hadn't."]}}